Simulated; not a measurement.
{"material": "amorphous SiO₂/largely crystalline HfO₂ with an oxide layer of 75% Pm and 25% Pb", "family": "dipole layers between amorphous silica and largely crystalline hafnia", "design": {"dopant": "Pm", "codopant": "Pb", "share": 25}, "added_cations_1e14_per_cm2": {"Pb": 1.81, "Pm": 5.44}, "method": "Learned potentials made this structure. NEP89 quenched the two films, and PET-MAD relaxed them, and then, with every mass set to 25 u, melted the middle of the stack at 5000 K, held it at 3200 K for 4.5 ps, cooled it to 1400 K in 9 ps and then to 100 K, and relaxed it. r²SCAN in our DFT code at 500 eV (PAW, Γ point, dipole correction) then relaxed it for up to 12 steps, towards 0.12 eV/Å. Atoms tagged 0 stayed where the potentials put them, and those tagged 2 moved as one body. The undoped stacks' and crystalline oxides' values were calculated beforehand in our DFT code, with the same PAW files. A threshold shift is the vacuum step of a blank, which is the same stack with a layer of HfO₂, less this stack's. The learned potential is poor for open 4f shells, so it melted La in place of Pm, and only the DFT relaxation tells the two apart. There Pm is trivalent, with its 4f electrons held in the core, so their levels are left out of the gap.", "check_against_measurements": "This method missed its check: for six elements, differences between mean shifts were 0.32 V off, where 0.25 was allowed and predicting no change gives 0.44. That supports a large change's direction, and not its size. The other quantities are unchecked. No measured shift was compared for Pb. No measured shift was compared for Pm.", "limits": "There is no silicon channel, gate metal or fixed charge, and the layer was put at the interface by hand. The potentials have no explicit long-range electrostatics. PET-MAD's energies favour large dipoles more than r²SCAN's do, so it probably exaggerates differences between layers. The slab's free faces can set its gap. The melt's height is fixed by an assumed volume for each oxide, which the added thickness mostly repeats.", "note": "This is one small glass. Its step scatters from glass to glass by 0.6 to 1.2 V, depending on the layer, so only the mean of many is a prediction. A state's shares are as our DFT code divides it among the atoms, and another division would give other shares.", "caution": "Some of these results are doubtful; see the notes after them.", "zero_of_the_shifts": "The blank only adds HfO₂ to HfO₂, which should shift nothing, yet its vacuum step lies 0.26 ± 0.05 V from that of the stack with no layer, for an unknown cause. So the zero of these shifts is unsure by about that much, and those from the blank were mostly more negative than the measured ones.", "threshold_shift_of_all_cells_V": {"mean": -0.621, "standard_error": 0.069, "cells": 128, "mean_from_the_stack_with_no_layer": -0.356}, "r2SCAN": {"vacuum_step_hafnia_less_silica_eV": -0.205, "slab_gap_eV": 3.789, "highest_filled_state_shares": {"O": 0.86, "Si": 0.01, "Hf": 0.03, "Pm": 0.01, "Pb": 0.09}, "lowest_empty_state_shares": {"O": 0.42, "Si": 0.03, "Hf": 0.04, "Pm": 0.16, "Pb": 0.35}, "threshold_shift_V": -1.586, "largest_force_left_eV_per_angstrom": 0.508, "dopants": {"Pb": {"effective_coordination_number": 4.21, "oxygen_bond_angstrom": 2.435, "share_of_its_oxygens_on_Si": 0.7, "share_of_its_oxygens_on_Hf": 0.3}, "Pm": {"effective_coordination_number": 5.64, "oxygen_bond_angstrom": 2.371, "share_of_its_oxygens_on_Si": 0.36, "share_of_its_oxygens_on_Hf": 0.75}}, "Si_O_Si_bridges": 41, "oxygens_on_one_Si": 14, "O_O_bonds": 0}, "structure_from_the_learned_potentials": {"cell_angstrom": [10.5, 10.5, 30.0], "elements": "O O Si O Si O Si O O O O Si O Si O O Si O O O O O O Si O O O O Si O O O Si Si Si O O Si O O Si O Si O O Si Si O O Si O Si Si O Si Si O O O O O O O O O O O Si O O Si Si Hf O O Hf O Hf Hf O O O O O O Hf O Hf O O O O O Hf Hf O Hf Hf O O Hf Hf O O Hf Hf Hf O O Hf O Hf O O O O O O Hf Hf O O O Hf O Hf O O O O O O O O O O O O Hf O O O Hf Hf O Pm Pm O O Pm Pb O O Pm Pb O O O Pm Pm O O O", "tags": "1110001100010010101011111100111101111010010011000101000010111001101101012222221122122222112122221221112112112121112222121212112111211111211211211111111111111111111", "positions_angstrom": [[9.072, 4.043, 13.351], [3.481, 5.86, 10.04], [1.209, 7.853, 11.594], [10.055, 2.446, 9.261], [4.059, 4.326, 6.311], [10.076, 6.903, 8.103], [4.83, 6.464, 10.681], [8.027, 9.312, 12.371], [9.13, 8.247, 6.224], [6.52, 6.773, 8.066], [8.006, 0.011, 6.156], [5.521, 1.881, 11.421], [5.602, 4.932, 6.245], [1.937, 6.441, 6.003], [1.358, 7.361, 10.039], [5.473, 0.71, 6.894], [8.032, 5.011, 12.467], [7.048, 4.171, 8.298], [5.944, 5.359, 10.396], [9.766, 10.467, 8.009], [8.853, 0.499, 10.519], [5.386, 7.883, 10.001], [2.196, 9.092, 11.947], [3.33, 1.684, 9.723], [3.802, 3.223, 9.916], [1.26, 6.884, 12.893], [3.003, 5.303, 5.465], [2.064, 6.485, 7.629], [8.161, 0.403, 11.981], [9.043, 1.33, 13.019], [1.837, 1.583, 10.33], [10.208, 8.495, 11.534], [3.913, 1.186, 6.738], [8.695, 8.015, 11.626], [6.922, 4.171, 9.936], [4.666, 2.642, 12.505], [4.583, 6.88, 12.202], [9.46, 9.825, 6.519], [8.019, 7.82, 10.154], [7.665, 1.368, 8.351], [1.809, 9.397, 6.261], [6.621, 0.874, 12.079], [6.841, 5.403, 7.243], [6.835, 9.361, 8.27], [8.571, 6.605, 12.455], [0.773, 2.82, 10.261], [6.793, 7.977, 9.125], [0.389, 10.054, 5.735], [3.007, 0.001, 6.028], [2.94, 10.008, 17.8], [3.948, 2.685, 6.019], [3.028, 4.511, 9.306], [1.074, 7.456, 8.464], [0.328, 6.162, 5.698], [9.141, 1.09, 9.025], [9.542, 6.713, 6.576], [0.464, 2.518, 14.455], [3.537, 4.511, 7.792], [6.395, 2.732, 10.371], [3.018, 0.569, 14.565], [1.459, 4.16, 9.623], [3.166, 1.264, 8.183], [1.465, 8.93, 7.824], [0.314, 2.987, 11.793], [8.204, 4.472, 10.914], [2.218, 7.992, 5.499], [7.455, 6.908, 15.978], [6.524, 7.239, 17.292], [8.254, 5.712, 6.463], [4.502, 0.891, 10.518], [6.946, 0.243, 7.4], [10.014, 2.683, 13.174], [9.842, 8.801, 24.097], [2.838, 2.304, 22.529], [8.087, 4.708, 24.524], [8.091, 0.894, 23.009], [9.836, 2.306, 22.526], [4.589, 0.894, 23.012], [4.732, 10.221, 15.276], [8.101, 1.052, 20.801], [2.838, 7.552, 22.512], [1.09, 9.946, 24.529], [9.468, 9.057, 19.364], [8.093, 9.95, 24.53], [9.84, 5.025, 22.709], [6.34, 8.803, 24.101], [6.338, 10.279, 22.72], [1.092, 6.14, 22.992], [5.066, 3.646, 19.508], [8.088, 3.574, 20.126], [4.586, 9.95, 24.535], [0.941, 1.071, 20.853], [9.845, 7.552, 22.509], [2.84, 3.557, 24.11], [6.339, 3.561, 24.105], [8.088, 2.264, 24.481], [1.06, 5.426, 18.443], [9.838, 3.558, 24.108], [9.841, 10.279, 22.714], [2.181, 0.86, 18.426], [8.12, 8.958, 15.674], [6.284, 2.249, 20.3], [4.591, 2.262, 24.485], [5.005, 6.853, 16.967], [8.031, 4.67, 18.489], [1.09, 0.893, 23.008], [9.762, 2.313, 20.367], [1.06, 8.734, 20.935], [1.09, 7.504, 24.468], [10.005, 7.342, 20.34], [1.09, 4.702, 24.526], [4.418, 4.711, 17.626], [6.794, 1.489, 18.476], [1.052, 7.427, 18.779], [6.34, 5.026, 22.704], [8.093, 7.51, 24.463], [6.335, 2.305, 22.525], [2.842, 5.022, 22.712], [2.645, 7.413, 20.256], [8.091, 6.143, 22.99], [9.035, 3.464, 17.28], [4.591, 4.706, 24.526], [8.131, 6.597, 20.929], [2.84, 8.801, 24.1], [1.11, 6.084, 20.882], [7.93, 10.338, 18.768], [1.086, 2.259, 24.482], [4.566, 6.799, 20.81], [2.964, 9.158, 19.206], [4.669, 1.236, 20.85], [6.342, 7.555, 22.511], [3.048, 5.738, 18.88], [6.426, 4.222, 17.268], [3.828, 8.508, 14.494], [0.642, 3.524, 19.345], [4.408, 10.173, 17.201], [4.593, 7.509, 24.463], [5.378, 1.636, 15.205], [6.399, 7.515, 20.461], [2.84, 10.277, 22.716], [6.834, 6.462, 18.693], [9.874, 8.357, 14.953], [4.59, 6.141, 22.991], [0.81, 10.044, 19.491], [3.003, 3.304, 17.568], [0.707, 2.509, 16.956], [3.528, 2.827, 14.399], [6.651, 9.327, 19.966], [1.789, 9.494, 16.795], [2.96, 2.603, 20.01], [4.396, 9.188, 12.191], [6.477, 9.341, 14.69], [8.456, 0.184, 16.628], [5.296, 6.455, 14.496], [10.375, 6.074, 14.647], [9.856, 1.028, 18.807], [0.917, 4.912, 16.586], [7.075, 8.774, 17.499], [1.564, 9.241, 14.463], [7.282, 2.291, 16.2], [4.235, 4.702, 15.545], [6.673, 4.991, 13.268], [9.569, 5.904, 18.832]]}, "structure_after_r2SCAN": {"cell_angstrom": [10.5, 10.5, 30.0], "elements": "O O Si O Si O Si O O O O Si O Si O O Si O O O O O O Si O O O O Si O O O Si Si Si O O Si O O Si O Si O O Si Si O O Si O Si Si O Si Si O O O O O O O O O O O Si O O Si Si Hf O O Hf O Hf Hf O O O O O O Hf O Hf O O O O O Hf Hf O Hf Hf O O Hf Hf O O Hf Hf Hf O O Hf O Hf O O O O O O Hf Hf O O O Hf O Hf O O O O O O O O O O O O Hf O O O Hf Hf O Pm Pm O O Pm Pb O O Pm Pb O O O Pm Pm O O O", "tags": "1110001100010010101011111100111101111010010011000101000010111001101101012222221122122222112122221221112112112121112222121212112111211111211211211111111111111111111", "positions_angstrom": [[9.15, 4.127, 13.303], [3.467, 5.879, 10.014], [1.238, 7.898, 11.568], [10.055, 2.446, 9.261], [4.059, 4.326, 6.311], [10.076, 6.903, 8.103], [4.819, 6.475, 10.65], [8.111, 9.355, 12.444], [9.13, 8.247, 6.224], [6.52, 6.773, 8.066], [8.006, 0.011, 6.156], [5.533, 1.911, 11.4], [5.602, 4.932, 6.245], [1.937, 6.441, 6.003], [1.375, 7.35, 10.028], [5.473, 0.71, 6.894], [8.075, 5.063, 12.43], [7.048, 4.171, 8.298], [5.936, 5.38, 10.356], [9.766, 10.467, 8.009], [8.873, 0.487, 10.514], [5.367, 7.882, 9.956], [2.249, 9.125, 11.871], [3.337, 1.706, 9.717], [3.798, 3.246, 9.911], [1.286, 7.0, 12.921], [3.003, 5.303, 5.465], [2.064, 6.485, 7.629], [8.193, 0.452, 11.982], [9.059, 1.432, 12.979], [1.844, 1.597, 10.317], [10.239, 8.535, 11.446], [3.913, 1.186, 6.738], [8.739, 8.063, 11.616], [6.936, 4.207, 9.934], [4.678, 2.643, 12.499], [4.568, 6.882, 12.165], [9.46, 9.825, 6.519], [7.999, 7.886, 10.173], [7.665, 1.368, 8.351], [1.809, 9.397, 6.261], [6.65, 0.889, 11.995], [6.841, 5.403, 7.243], [6.835, 9.361, 8.27], [8.59, 6.659, 12.423], [0.784, 2.834, 10.232], [6.793, 7.977, 9.125], [0.389, 10.054, 5.735], [3.007, 0.001, 6.028], [3.072, 10.024, 17.57], [3.948, 2.685, 6.019], [3.021, 4.525, 9.297], [1.074, 7.456, 8.464], [0.328, 6.162, 5.698], [9.141, 1.09, 9.025], [9.542, 6.713, 6.576], [0.569, 2.565, 14.368], [3.537, 4.511, 7.792], [6.413, 2.777, 10.374], [3.012, 0.573, 14.241], [1.455, 4.167, 9.574], [3.166, 1.264, 8.183], [1.465, 8.93, 7.824], [0.355, 3.051, 11.758], [8.237, 4.539, 10.869], [2.218, 7.992, 5.499], [7.344, 7.264, 15.362], [6.624, 7.423, 16.855], [8.254, 5.712, 6.463], [4.532, 0.928, 10.478], [6.946, 0.243, 7.4], [10.064, 2.757, 13.138], [9.919, 8.784, 23.726], [2.915, 2.287, 22.157], [8.164, 4.691, 24.153], [8.168, 0.877, 22.638], [9.913, 2.289, 22.154], [4.666, 0.877, 22.641], [4.743, 10.482, 15.12], [8.147, 1.042, 20.433], [2.916, 7.535, 22.141], [1.167, 9.929, 24.158], [9.56, 9.051, 18.996], [8.17, 9.933, 24.159], [9.917, 5.008, 22.338], [6.418, 8.786, 23.73], [6.416, 10.262, 22.349], [1.169, 6.123, 22.621], [5.015, 3.614, 19.186], [8.118, 3.567, 19.739], [4.664, 9.933, 24.164], [1.039, 1.076, 20.508], [9.922, 7.535, 22.138], [2.918, 3.54, 23.739], [6.416, 3.544, 23.734], [8.165, 2.247, 24.11], [1.246, 5.37, 18.131], [9.915, 3.542, 23.736], [9.918, 10.262, 22.342], [2.248, 0.892, 18.059], [8.186, 9.336, 15.268], [6.294, 2.275, 19.953], [4.668, 2.245, 24.114], [5.12, 6.874, 16.69], [8.118, 4.71, 18.132], [1.167, 0.876, 22.636], [9.806, 2.334, 20.062], [1.103, 8.721, 20.603], [1.167, 7.487, 24.097], [10.091, 7.311, 19.948], [1.167, 4.685, 24.154], [4.428, 4.737, 17.366], [6.799, 1.467, 18.155], [1.152, 7.421, 18.45], [6.417, 5.009, 22.333], [8.17, 7.493, 24.092], [6.412, 2.288, 22.154], [2.919, 5.006, 22.34], [2.739, 7.432, 19.932], [8.168, 6.126, 22.619], [8.995, 3.455, 16.88], [4.668, 4.69, 24.155], [8.21, 6.518, 20.54], [2.917, 8.784, 23.729], [1.215, 6.066, 20.517], [8.041, 10.375, 18.486], [1.163, 2.242, 24.111], [4.668, 6.753, 20.444], [3.037, 9.234, 18.992], [4.72, 1.205, 20.481], [6.419, 7.538, 22.14], [3.2, 5.939, 18.484], [6.448, 4.288, 16.985], [4.182, 8.601, 14.37], [0.643, 3.522, 19.072], [4.557, 10.221, 17.041], [4.67, 7.492, 24.092], [4.992, 1.981, 15.399], [6.497, 7.456, 20.072], [2.917, 10.26, 22.345], [7.14, 6.635, 18.193], [10.004, 8.685, 14.767], [4.667, 6.124, 22.62], [0.882, 10.026, 19.172], [2.776, 3.541, 17.501], [0.575, 2.518, 16.787], [3.332, 2.876, 14.231], [6.764, 9.263, 19.608], [2.011, 9.405, 16.542], [2.972, 2.488, 19.676], [4.467, 9.224, 12.106], [6.69, 10.471, 14.553], [8.684, 0.37, 16.414], [5.251, 6.346, 14.338], [10.211, 6.245, 14.691], [9.952, 1.07, 18.506], [0.876, 4.946, 16.271], [7.157, 8.967, 17.065], [1.767, 9.121, 14.333], [7.154, 2.223, 16.036], [4.069, 4.752, 15.321], [6.692, 4.971, 13.174], [9.727, 5.846, 18.466]]}, "notes_on_the_results": {"known_limit": "Where our DFT code holds a lanthanide's 4f shell in the core, it uses pslibrary's PAW files with an added f projector. That projector was set by agreement with VASP, so a repeat in VASP isn't wholly independent. "}, "run_times": ["melt and quench of 2 cells with the learned potential PET-MAD, 64 runs (163 atoms): 2,333 to 4,987 s each on 4 vCPUs (AMD EPYC, Intel Xeon).", "r²SCAN relaxation in our DFT code, 128 runs (163 atoms): 156 to 1,598 s each on 16 vCPUs (AMD EPYC, Intel Xeon).", "HSE06 single point in our DFT code, 4 runs (163 atoms): 1,265 to 1,348 s each on 16 vCPUs (AMD EPYC, Intel Xeon)."]}